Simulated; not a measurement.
{"formula": "La2Cu2O2TeS", "space_group": "P4mm", "property": "self-trapping of a carrier as a small polaron", "of": {"carrier": "hole"}, "method": {"name": "r²SCAN supercell at one k-point, searched from several distortions in PBEsol, with the carrier's self-interaction avoided by taking its energy from an orbital of the distorted, neutral cell and its forces from a run with a twentieth of it", "program": "VASP 6.6.1, with our DFT code for the permittivities", "known_error": "In 34 cases in oxides and halides, of which only three were free holes, it agreed with measurement on whether a carrier traps itself."}, "notes": ["Only a few of the crystal's bonds and sites were distorted, so a trap elsewhere isn't ruled out.", "The values leave out spin–orbit coupling.", "The remaining notes are on the crystal's structure and ground state.", "r²SCAN puts Cu's and Ag's filled d levels too high, so such a compound's gap is typically 0.6 to 1.1 eV too narrow, and can close.", "With spin–orbit coupling a gap in r²SCAN is usually too narrow, so it needn't be nearer the real one than the gap without."], "values": {"trapping_energy_eV": 0.0}, "structure": {"cell": {"a": 4.075, "c": 9.011}, "sites": [["La", "1a", 0, 0, 0], ["La", "1b", 0.5, 0.5, 0.2725], ["Cu", "2c", 0.5, 0, 0.6798], ["O", "2c", 0.5, 0, 0.1371], ["Te", "1a", 0, 0, 0.488], ["S", "1b", 0.5, 0.5, 0.8194]], "relaxed_in": "r²SCAN", "starting_structure": "a calculated one from the Open Quantum Materials Database"}, "ground_state": {"method": "r²SCAN", "program": "our DFT code", "energy_above_hull_meV_per_atom": 25, "magnetic_order": "none"}, "notes_on_the_results": {"notes": ["The supercell has 64 atoms, and its images lie 11.5 Å apart. In that cell, at one mean-value k-point, away from Γ, VASP relaxed seven starting distortions with PBEsol, in which none bound the hole, and then the likeliest of them with r²SCAN. In r²SCAN, at that k-point, the undistorted cell's highest filled orbital is 50% on Cu, 31% on Te and 12% on S, counting only what lies within spheres about the atoms.", "No self-trapped hole was found. From the likeliest starting structure it spread too far to count as localised in both functionals, even when the forces that it exerts on the atoms were artificially increased. So the trapping energy is given as 0. A large polaron, wider than the cell, isn't ruled out.", "A starting distortion around a single atom was calculated for Cu, Te, S and O, and for no other element."]}, "run_times": {"this_property": ["Our DFT code, r²SCAN single point (8 atoms, 64 k-points): 10 s on 4 vCPUs (AMD EPYC).", "Our DFT code, r²SCAN DFPT Γ-point phonons, permittivity and Born charges with their ground state (8 atoms, 100 k-points, 324-point k-mesh for the density and further k-points of its own for the field's response): 37 s on 16 vCPUs (AMD EPYC)."]}}